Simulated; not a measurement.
{"formula": "LaScCu2", "space_group": "P4/mmm", "property": "pair of antisites", "of": {"defect": "La and Sc on each other's sites", "charge": 0}, "method": {"name": "r²SCAN supercell, relaxed in a fixed cell", "program": "dft", "known_error": "It wasn't checked against measurement; in our tests larger cells changed it by up to 0.52 eV, and may change it by more where the two atoms aren't neighbours or leave their sites."}, "notes": ["Two nearby atoms of unlike elements, from among Cu, La and Sc, were exchanged in a supercell of 48 atoms that repeats every 10.4 Å, and all atoms were relaxed in the fixed cell."], "structure": {"cell": {"a": 3.37, "c": 7.096}, "sites": [["La", "1a", 0, 0, 0], ["Sc", "1b", 0, 0, 0.5], ["Cu", "2h", 0.5, 0.5, 0.3044]], "relaxed_in": "r²SCAN", "starting_structure": "a calculated one from the Alexandria database"}, "values": {"energy_to_exchange_two_nearby_atoms_eV": 0.58}, "ground_state": {"method": "r²SCAN", "program": "dft", "energy_above_hull_meV_per_atom": 42, "magnetic_order": "none"}, "notes_on_the_results": {"notes": ["The cheapest pair that stays exchanged is La–Sc (3.55 Å), whose exchange takes 0.58 eV.", "The mean distance to the atoms that were nearest to each site goes from 3.31 to 3.29 Å with Sc on La's site (5 La, 1 Sc and 8 Cu, which end at 2.81 to 3.64 Å) and from 2.76 to 2.97 Å with La on Sc's site (8 Cu). Those atoms are each site's nearest before the swap, and needn't be so afterwards. The distances that shorten by 0.4 Å or more, to under 3.6 Å, are 2 Cu–Sc from 3.22 to 2.81 Å.", "One La lies 5.9 Å away, about as far as the supercell reaches, yet its bond to one La, which is 4.8 Å from the defect, goes from 3.37 to 3.24 Å. So the distortion may be that of the defect and its copies together, and a lone one's may differ. A learned potential (PET-OMat) gave DFT its first guesses, and found no other low minimum by pushing the atoms around this pair, leaving aside any in which it goes back. Also relaxed: Cu–Sc (2.76 Å), 0.97 eV higher; Cu–La (5.48 Å) from a pushed guess, 1.03 eV higher; another Cu–La (5.48 Å), 1.17 eV higher. Part of that comparison is only on the relaxation's coarser k-points. Cu–La (3.22 Å) doesn't count, since on relaxing one of the two atoms goes back to its own site. Cu–La (5.48 Å), which is much dearer, fails a check, so its own energy is unsure. One La lies 5.7 Å away, about as far as the supercell reaches, yet its bond to one Cu, which is 4.8 Å from the defect, goes from 3.22 to 3.98 Å. So the distortion may be that of the defect and its copies together, and a lone one's may differ."]}, "run_times": {"this_property": ["The learned potential PET-OMat, relaxations of a supercell with an antisite pair, 2 runs (48 atoms): 50 s (3 defect positions) and 69 s (2 defect positions) on 16 vCPUs (AMD EPYC).", "r²SCAN relaxation in a fixed cell, 8 runs (48 atoms, 3×3×3 k-mesh): from 2.2 min (5 steps) to 9.2 min (15 steps) on 16 vCPUs (Intel Xeon), summing to 32 min.", "r²SCAN single point, 16 runs: from 27 s (4 atoms, 2,160 k-points) to 12 min (48 atoms, 180 k-points) on 16 vCPUs (Intel Xeon), summing to 94 min.", "r²SCAN single point (4 atoms, 324 k-points): 15 s on 4 vCPUs (Intel Xeon).", "Together these used 34 vCPU-hours.", "Its runs, timed or not, include those on the perfect crystal."]}}